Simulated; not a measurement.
{"formula": "Rb6Te2O9", "space_group": "C2/c", "property": "band gap", "method": {"name": "HSE06, without phonons or spin–orbit coupling, but for the values that name the coupling", "program": "dft", "known_error": "In our tests on 150 semiconductors to which it gave 1 to 4 eV, HSE06 missed the measured gap by 0.3 eV on average, and was up to about 1 eV too narrow in ionic ones."}, "notes": ["The change that spin–orbit coupling makes to the gap is from HSE06 made self-consistent with it."], "structure": {"cell": {"a": 12.056, "b": 12.694, "c": 11.035, "beta": 123.1}, "sites": [["Rb", "8f", 0.1275, 0.1502, 0.4752], ["Rb", "8f", 0.132, 0.3975, 0.0291], ["Rb", "8f", 0.2201, 0.3614, 0.7619], ["Te", "4e", 0, 0.3759, 0.25], ["Te", "4e", 0, 0.8965, 0.25], ["O", "4e", 0, 0.5247, 0.25], ["O", "8f", 0.0998, 0.3786, 0.4584], ["O", "8f", 0.1024, 0.0191, 0.7154], ["O", "8f", 0.1059, 0.1858, 0.9078], ["O", "8f", 0.132, 0.2926, 0.256]], "relaxed_in": "r²SCAN", "starting_structure": "a calculated one from the Materials Project"}, "values": {"band_gap_eV": 2.77, "gap_type": "direct", "valence_top_at": "Γ", "conduction_bottom_at": "Γ", "least_direct_gap_eV": 2.77, "band_gap_with_spin_orbit_eV": 2.77, "least_direct_gap_with_spin_orbit_eV": 2.77}, "ground_state": {"method": "r²SCAN", "program": "dft", "energy_above_hull_meV_per_atom": 0, "band_gap_eV": 1.56, "band_gap_with_spin_orbit_eV": 1.57, "magnetic_order": "none"}, "run_times": {"this_property": ["HSE06 single point with band energies (34 atoms, 18 k-points, bands at 4 k-points): 36 s on 32 vCPUs (AMD EPYC).", "HSE06 single point (34 atoms, 9 k-points): 27 s on 16 vCPUs (AMD EPYC).", "HSE06+SOC single point (34 atoms, 9 k-points): 80 s on 32 vCPUs (AMD EPYC).", "Together these used 69 vCPU-minutes."]}}